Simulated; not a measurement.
{"formula": "Ta2CuP", "space_group": "P2_1/m", "property": "optical response and colour of a metal", "method": {"name": "r²SCAN", "program": "dft", "known_error": "In our tests on 21 metals, its reflectance near 633 nm missed the measured one by 4 percentage points in the median, but by 19 to 28 in copper, TiN and AuAl₂, and in an earlier test by 38 in VN."}, "notes": ["The spectrum is that of independent particles, without local fields or spin–orbit coupling. The free electrons' damping isn't calculated, but taken as 0.1 eV. The transitions between bands are smeared by 0.1 eV, and their lifetimes, which would smooth peaks and dips, are left out.", "A reflectance is a flat surface's at normal incidence, and the colour is that of its mirror reflection in daylight. They and ε are means over polarisations. The film is free-standing and has that mean ε, and the sunlight is AM1.5G. The sphere is far smaller than the wavelength, and a value for a range is a mean over photon energy.", "r²SCAN puts the filled d bands of Cu too high, so any transitions from them begin too low, in a true metal by some tenths of an eV.", "The lowest plasmon is taken as the first energy at which ε₁ rises through zero with an ε₂ under 2, or under 5 if that zero is sharp. The strongest peak of energy loss can lie far higher. Over 8 eV ε₁ often grazes zero, so the plasmon can be many eV wide, and another zero could have counted. Its energy hasn't been tested against measurement."], "values": {"unscreened_plasma_energy_of_free_electrons_eV": 2.78, "least_unscreened_plasma_energy_over_polarisations_eV": 2.48, "polarisation_of_plasmon_and_onset": "in the direction in which the crystal conducts best", "lowest_plasmon_eV": 20.57, "interband_onset_eV": null, "reflectance_percent": {"450 nm": 49, "550 nm": 51, "633 nm": 52, "650 nm": 53}, "permittivity_at_633_nm": {"ε1": 4.6, "ε2": 22}, "interband_ε2": {"0.5 eV": 73, "0.75 eV": 50, "1 eV": 38, "1.25 eV": 30, "1.5 eV": 27, "2 eV": 22, "3 eV": 17, "5 eV": 11}, "colour_CIELAB": {"L*": 77, "a*": 0, "b*": 2, "C*": 2}, "sunlight_absorbed_by_an_opaque_piece_percent": 44, "daylight_through_a_10_nm_film_percent": 21, "width_of_hyperbolic_range_eV": 0.0, "absorption_of_a_small_sphere_in_water_um2_per_um3": {"400 to 700 nm": 12, "700 to 1350 nm": 4.7}, "mean_interband_ε2_from_800_to_2500_nm": 41}, "structure": {"cell": {"a": 5.02, "b": 3.524, "c": 6.969, "beta": 109.98}, "sites": [["Ta", "2e", 0.1887, 0.25, 0.4278], ["Ta", "2e", 0.1946, 0.25, 0.9207], ["Cu", "2e", 0.6463, 0.25, 0.7842], ["P", "2e", 0.6455, 0.25, 0.2851]], "relaxed_in": "r²SCAN", "starting_structure": "a calculated one from the Alexandria database"}, "ground_state": {"method": "r²SCAN", "program": "dft", "energy_above_hull_meV_per_atom": 80, "magnetic_order": "none"}, "notes_on_the_results": {"notes": ["The free electrons' plasma energy is 2.78 eV (3.0 nearly perpendicular to the bc plane, 2.9 along b and 2.5 at 5° from c). The plasmon is given for light polarised in the direction in which the crystal conducts best. That polarisation's ε₁ first rises through zero at 0.41 eV, but with an ε₂ of 87 that is too damped to count as a plasmon. The lowest zero that is sharp, or has little loss, is the plasmon at 20.57 eV.", "For light polarised in the direction in which the crystal conducts best, the ε₂ of the transitions between bands is already over 1 at 0.3 eV, the lowest energy that is looked at, so no onset is given. A clear window, in which it stays under 1 just above the plasmon, is looked for only where the plasmon lies under 5 eV.", "At 633 nm, depending on the polarisation, the reflectance runs from 50 to 54%, a contrast of 4 points.", "The absorption of a small sphere of it in water has no strong, clear peak between 0.5 and 5 eV, but rises to 44 μm² per μm³ by 5 eV. The sphere's plasmon needs ε₁ near −3.5 and a small ε₂.", "From 5.78 eV to 7.02 eV, ε₁ is negative for one polarisation and positive for another, and that is the widest of several such stretches. But to count as hyperbolic it has to be larger in size than ε₂ in both, and no such range is 0.05 eV wide. Within that stretch it comes nearest at 6.62 eV, where ε is −1.7 + 12i along b and 1.4 + 10i perpendicular to the bc plane."]}, "run_times": {"this_property": ["r²SCAN single point with independent-particle optics (8 atoms, 528 k-points, 264-point k-mesh for the optics, 109 bands, k·p interpolation between the k-points): 2.0 min on 4 vCPUs (Intel Xeon)."]}}